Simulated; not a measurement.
{"formula": "SnNb3Se6", "space_group": "P6_322", "property": "electric field gradients and quadrupole couplings", "method": {"name": "r²SCAN", "program": "dft", "known_error": "In our tests on 74 crystals, 83 quadrupole couplings of various elements lay typically 10% from the measured ones, and within 25% four times in five, though small ones can be far off."}, "notes": ["The gradients are for atoms at rest. Vzz is the tensor's principal value of largest size. A coupling is the size of eQVzz/h, for the isotope's tabulated quadrupole moment Q (Stone, IAEA, INDC(NDS)-0833, 2021). A site's number counts its element's sites in the structure's order.", "Spin–orbit coupling is left out, which can move the gradients at and beside Sn. In our tests it moved some heavy elements' by next to nothing, and Bi's in Bi₂Se₃ by over half."], "caution": "Some of these results are doubtful; see the notes after them.", "structure": {"cell": {"a": 6.073, "c": 15.059}, "sites": [["Sn", "2c", "1/3", "2/3", 0.25], ["Nb", "2a", 0, 0, 0], ["Nb", "4f", "1/3", "2/3", 0.4998], ["Se", "12i", 0.0033, 0.3334, 0.6096]], "relaxed_in": "r²SCAN", "starting_structure": "a guess, made by putting other elements into another crystal's structure, and relaxing or resizing it with learned potentials"}, "values": {"sites": {"Sn": {"Vzz_1e21_V_per_m2": 0.07, "asymmetry": 0.0}, "Nb1": {"Vzz_1e21_V_per_m2": -3.0, "asymmetry": 0.0, "Vzz_axis": "along c", "isotope": "93Nb", "quadrupole_coupling_size_MHz": 23.2, "highest_NQR_line_MHz": 3.87}, "Nb2": {"Vzz_1e21_V_per_m2": -4.16, "asymmetry": 0.0, "Vzz_axis": "along c", "isotope": "93Nb", "quadrupole_coupling_size_MHz": 32.2, "highest_NQR_line_MHz": 5.36}, "Se": {"Vzz_1e21_V_per_m2": 6.97, "asymmetry": 0.39}}}, "ground_state": {"method": "r²SCAN", "program": "dft", "energy_above_hull_meV_per_atom": 0, "magnetic_order": "none"}, "notes_on_the_results": {"notes": ["By Löwdin's projections, Nb1's d orbitals hold 4.22 electrons, and dxy + dx²−y² − (dxz + dyz)/2 − dz² is +0.06, with z along the axis of Vzz; Nb2's d orbitals hold 4.20 electrons, and dxy + dx²−y² − (dxz + dyz)/2 − dz² is 0.00, with z along the axis of Vzz. These counts move charge from anions to cations, so they compare only between sites with like neighbours, and to about 0.03 electron. A positive imbalance makes Vzz more positive, but uneven p orbitals, which aren't counted, often outweigh it.", "At Sn and Se, a coarser mesh of k-points may change the gradient by up to a quarter, or by 0.04 × 10²¹ V/m² where it is small."]}, "run_times": {"this_property": ["r²SCAN single point with electric field gradients, 2 runs (20 atoms): 11 s (256 k-points) and 44 s (605 k-points) on 16 vCPUs.", "r²SCAN single point (20 atoms, 256 k-points): 42 s on 16 vCPUs (Intel Xeon).", "Together these used 26 vCPU-minutes."]}}